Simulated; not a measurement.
{"formula": "InSnBr2Cl", "space_group": "Imm2", "property": "spin–orbit splittings at the band edges", "method": {"name": "r²SCAN with spin–orbit coupling", "program": "dft", "known_error": "In our tests on 11 semiconductors with no atom heavier than tellurium, r²SCAN's split-off energies were typically 5% under the measured ones (in Carrier and Wei, arXiv:cond-mat/0403409), while its gaps are usually too narrow, and its spin splittings have had only one test against measurement (Sakano et al., arXiv:1205.3005)."}, "notes": ["The bands, and so the gap, were made self-consistent with spin–orbit coupling, with no atom moved.", "The ground state's gap with the coupling is from another run, whose band edges were sought in another way.", "Coordinates of k are in the reciprocal axes of the conventional cell."], "caution": "The crystal's structure or ground state is in some doubt; see the notes after the results.", "structure": {"cell": {"a": 4.346, "b": 9.436, "c": 7.104}, "sites": [["In", "2a", 0, 0, 0], ["Sn", "2a", 0, 0, 0.4136], ["Br", "4d", 0, 0.2923, 0.8294], ["Cl", "2b", 0, 0.5, 0.2903]], "relaxed_in": "r²SCAN+rVV10", "starting_structure": "a calculated one, made by putting other elements into a structure from the Materials Project or the Crystallography Open Database and relaxing it with the learned potential PET-OMat"}, "values": {"r²SCAN_gap_without_the_coupling_eV": 0.87, "r²SCAN_gap_with_the_coupling_eV": 0.79, "valence_top_at": "near k = (0, 0.98, 0)", "conduction_bottom_at": "near k = (0, 0.83, 0)", "valence_spin_splitting_meV": 5, "valence_spin_splitting_coefficient_α_eV_Å": 0.19, "conduction_spin_splitting_meV": 120, "conduction_spin_splitting_coefficient_α_eV_Å": 0.6}, "ground_state": {"method": "r²SCAN+rVV10", "program": "dft", "energy_above_hull_meV_per_atom": 47, "magnetic_order": "none"}, "notes_on_the_results": {"notes": ["Without the coupling, neither edge is a threefold level that lies clear of the other bands, so no split-off energy is given.", "Spins at the valence edge: the band's two branches lie 5.2 meV apart. The edge lies 0.014 Å⁻¹ from the zone-boundary point k = (0, 1, 0), where time reversal makes them meet, and 1.7 meV higher than the band there. Near that point they part by 2αk, with a linear coefficient α of 0.19 eV Å along [0 1 0] and next to nothing across it. The spins keep mostly to one axis, along [1 0 0]. Their component along it makes up 98% of their squared length, with each direction of k weighted by its splitting squared. Rashba's pattern makes up 64% of the spins' squared length, with the same weights.", "Spins at the conduction edge: the band's two branches lie 122 meV apart. The edge lies 0.111 Å⁻¹ from the zone-boundary point k = (0, 1, 0), where time reversal makes them meet, and 47 meV lower than the band there. Near that point they part by 2αk, with a linear coefficient α of 0.60 eV Å along [0 1 0], 0.37 along [1 0 0], and next to nothing at right angles to both. The spins circle round the point at right angles to k, in Rashba's pattern. Their component along any one axis makes up at most 73% of their squared length, with each direction of k weighted by its splitting squared. Rashba's pattern makes up 94% of the spins' squared length, with the same weights.", "The remaining notes are on the crystal's structure and ground state.", "The crystal's relaxation began in space group P1 with 5 atoms in the primitive cell, and ended within 0.03 Å of the higher symmetry of space group Imm2.", "At its size, the gap in r²SCAN+rVV10 is typically 20 to 40% too narrow, by our tests, and can be under half the real one."]}, "run_times": {"this_property": ["r²SCAN single point, 2 runs (5 atoms): 5 s (80 k-points) and 11 s (294 k-points) on 4 vCPUs (AMD EPYC).", "r²SCAN single point with band energies (5 atoms, 175 k-points, bands at 467 k-points): 15 s on 16 vCPUs (Intel Xeon).", "r²SCAN single point with band energies (5 atoms, 175 k-points, bands at 24 k-points): 9 s on 4 vCPUs (AMD EPYC).", "r²SCAN+SOC single point with band energies (5 atoms, 120 k-points, with a search for the band edges over many further k-points): 31 s on 16 vCPUs (Intel Xeon).", "Together these used 14 vCPU-minutes."]}}